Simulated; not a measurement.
{"formula": "IrSbAs", "space_group": "P2_1/c", "property": "point defect", "of": {"defect": "Te on As's site"}, "method": {"name": "HSE06 supercell at one k-point, with the atoms held where r²SCAN left them after a search in PBEsol, and corrected for its size", "program": "VASP 6.6.1, with our DFT code for the band gap and the permittivities, our DFT code for the step to the valence-band top, and pydefect 0.10.1 for the correction", "known_error": "Twenty donors' levels were 0.13 eV from measured ones on average, but the eight deeper than 0.1 eV were 0.3 off and the worst 1.2. Any check of this hybrid's levels against measurement, here or in the notes, used r²SCAN's step from the supercell's highest filled level to the valence-band top. None was repeated with the hybrid's own step, which is used here. That step is calculated in our DFT code, and is taken to be the same in VASP."}, "notes": ["Charges from +1 to −1 were calculated, in a supercell of 48 atoms whose images lie 9.5 Å apart. There, at one mean-value k-point, away from Γ, VASP relaxed eleven defect structures with PBEsol, and then, with r²SCAN, the best at each charge that the defect held. A relaxation stops, often at its first step in the second functional, once it is predicted to gain under 4 meV more in the first or 8 meV in the second, and that gain is counted. One that runs out of steps may have up to 50 meV left. The size correction (after Kumagai and Oba) uses a static permittivity of 26 to 28 by axis.", "Only the nearest neighbours are listed, so longer bonds may be left out."], "caution": "The crystal's structure or ground state is in some doubt; see the notes after the results.", "structure": {"cell": {"a": 6.383, "b": 6.344, "c": 6.442, "beta": 113.64}, "sites": [["Ir", "4e", 0.2153, 0.008, 0.204], ["Sb", "4e", 0.3459, 0.6276, 0.1301], ["As", "4e", 0.1524, 0.136, 0.8226]], "relaxed_in": "r²SCAN", "starting_structure": "a calculated one from the Alexandria database"}, "values": {"host_band_gap_eV": 1.27, "stable_charges": [1, -1], "further_charges_may_be_stable": true, "transition_levels": [{"charges": "+1/-1", "above_valence_band_eV": 0.8, "below_conduction_band_eV": 0.47}]}, "ground_state": {"method": "r²SCAN", "program": "our DFT code", "energy_above_hull_meV_per_atom": 0, "magnetic_order": "none"}, "notes_on_the_results": {"notes": ["VASP then ran HSE06 on three of the defect's structures and on the perfect cell, with the atoms held. Those are the states that were stable in r²SCAN or might become so, and the hybrid hasn't tested any other charge. The valence-band top is the perfect cell's highest level, moved by HSE06's own step from its k-point to the true top, and the gap of 1.3 eV is HSE06's by our DFT code. These values leave out spin–orbit coupling, which narrows the ground state's gap by 0.05 eV. The step from the perfect cell's highest filled level to the valence-band top is 0.23 eV, by two HSE06 runs in our DFT code on r²SCAN's structures: the perfect supercell at its one k-point, and the crystal's own cell on a k-mesh. Having only one k-point shifts that level, usually downwards through the exact exchange, and counting the step from it cancels that error.", "As the Fermi level rises through the gap, the defect's charge goes from +1 to −1. (+1/−1) lies 0.80 eV above the valence-band top and 0.47 eV below the conduction-band bottom. It takes more than one electron at once, but there the charge 0 lies 0.08 eV higher, so near that a negative U isn't shown.", "Counting from the valence-band top, the study from r²SCAN's energies, in the same gap, has (+1/−1) at 0.88 eV. Not all of that study's levels are settled.", "At a charge of +1, it has 3 Ir at 2.56 Å and 1 Sb at 2.79 Å, where As had 3 Ir at 2.46 Å and 1 Sb at 2.66 Å. At a charge of −1, it has 3 Ir at 2.60 Å and 1 Sb at 2.80 Å, where As had 3 Ir at 2.46 Å and 1 Sb at 2.66 Å.", "The remaining notes are on the crystal's structure and ground state.", "Without spin–orbit coupling, a narrow gap in r²SCAN of a compound of Sb, Te, Hg or Tl can be too wide as well as too narrow."]}, "run_times": {"this_property": ["Our DFT code, r²SCAN single point (12 atoms, 40 k-points): 13 s on 4 vCPUs (AMD EPYC).", "Our DFT code, HSE06 single point with band energies (12 atoms, 72 k-points, bands at 5 k-points): 4.0 min on 16 vCPUs (AMD EPYC).", "Our DFT code, r²SCAN single point with band energies (12 atoms, 80 k-points, bands at 4 k-points): 13 s on 4 vCPUs (AMD EPYC).", "Our DFT code, r²SCAN DFPT Γ-point phonons, permittivity and Born charges with their ground state (12 atoms, 96 k-points, 490-point k-mesh for the density and further k-points of its own for the field's response): 3.8 min on 16 vCPUs (AMD EPYC).", "pydefect, finite-size charge corrections, 12 runs: 2 s each on 4 vCPUs, summing to 24 s.", "Our DFT code, HSE06 single point of the perfect supercell for the step to the valence-band top (48 atoms, 1 k-point): 25 s on 16 vCPUs (Intel Xeon).", "Our DFT code, HSE06 single point with band edges for the step to the valence-band top (12 atoms, 100 k-points): 46 s on 16 vCPUs (Intel Xeon).", "Its runs, timed or not, include those on the perfect crystal, and the semilocal search for the defect's structures."]}}